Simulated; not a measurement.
{"formula": "C10H11NO8Zn", "space_group": "P2_1", "property": "orbital make-up of the electronic states", "method": {"name": "r²SCAN+rVV10, with Löwdin's projections of the states", "program": "our DFT code", "known_error": "In our tests on 61 crystals, our DFT code and VASP agreed within 0.05 eV on a centre and 1 point on a share nine times in ten, but another choice of orbitals often changes a share by 10 to 60% of itself, and typically moves a centre by 0.1 eV, or by 0.3 for an early metal's d and 0.7 for a metal's p."}, "notes": ["Our DFT code projects the states on free atoms' orbitals, made orthogonal by Löwdin's method, and our own script averages over energy, so counts and shares are approximate.", "A shell's centre is the mean energy of the middle 80% of its filled states, over all its element's atoms, and its marks are the means around their 10% and 90% points. Its count includes its share of the bonds, so a formally empty shell has one too.", "What a shell has below the lowest energy that is counted, as in the 2s bands of N, O and F, is left out, so its count can be short.", "In our tests against measurement (in arXiv:1505.05245 and arXiv:2007.11150), r²SCAN put the d states of Zn and Cd 1.6 to 3.2 eV too high.", "Energies are from the valence-band top, and states are counted down to −12 eV, or −17 for Zn 3d. A shell may have gaps between its marks, so its centre is a mean and needn't be a level. Weight in a distant band can pull a mark far out, and the centre too.", "The shares of the highest filled and the lowest empty state are means over any states that are degenerate with them. Those within 0.3 eV can differ, since a flatter band nearby can outweigh that state.", "The rest of the states lies in shells that aren't named, such as most elements' outer s, or in no orbital, as between the atoms. Most metals' empty p shells aren't projected on, so their neighbours' counts and shares take in part of that weight.", "The remaining notes are on the crystal's structure and ground state.", "The gap in r²SCAN+rVV10 is typically 20 to 30% too narrow, by our tests."], "structure": {"cell": {"a": 4.842, "b": 9.745, "c": 11.302, "beta": 95.07}, "sites": [["N", "2a", 0.1843, 0.0073, 0.2777], ["H", "2a", 0.0337, 0.1355, 0.7027], ["H", "2a", -0.0175, -0.0075, 0.2454], ["H", "2a", 0.0192, 0.0921, 0.0603], ["H", "2a", 0.1151, 0.2576, 0.6261], ["H", "2a", 0.0394, 0.9662, 0.4425], ["H", "2a", 0.1663, 0.3855, 0.3889], ["H", "2a", 0.2255, 0.1206, 0.4398], ["H", "2a", 0.5021, 0.0711, 0.677], ["H", "2a", 0.3499, 0.5493, 0.2008], ["H", "2a", 0.3686, 0.6624, 0.6453], ["H", "2a", 0.3595, 0.9016, 0.9619], ["Zn", "2a", 0.3457, 0.805, 0.2365], ["C", "2a", 0.0938, 0.8651, 0.7491], ["C", "2a", 0.1804, 0.295, 0.92], ["C", "2a", 0.2033, 0.1441, 0.0995], ["C", "2a", 0.2181, 0.0149, 0.4075], ["C", "2a", 0.3213, 0.248, 0.0359], ["C", "2a", 0.3129, 0.1119, 0.2144], ["C", "2a", 0.3365, 0.7856, 0.8003], ["C", "2a", 0.4553, 0.6826, 0.7353], ["C", "2a", 0.4479, 0.8186, 0.9143], ["C", "2a", 0.5261, 0.4378, 0.5409], ["O", "2a", 0.009, 0.8322, 0.6384], ["O", "2a", -0.0163, 0.9544, 0.8054], ["O", "2a", 0.0442, 0.7048, 0.3522], ["O", "2a", 0.0727, 0.7637, 0.0987], ["O", "2a", 0.312, 0.3677, 0.8509], ["O", "2a", 0.4203, 0.3499, 0.6055], ["O", "2a", 0.4327, 0.465, 0.4367], ["O", "2a", 0.4947, 0.6067, 0.2412]], "relaxed_in": "r²SCAN+rVV10", "starting_structure": "a measured one from the Crystallography Open Database"}, "values": {"filled_shells": {"N 2p": {"electrons_per_atom": 3.7, "centre_eV": -5.63, "lower_mark_eV": -9.5, "upper_mark_eV": -0.7}, "H 1s": {"electrons_per_atom": 0.5, "centre_eV": -6.53, "lower_mark_eV": -9.8, "upper_mark_eV": -3.5}, "Zn 3d": {"electrons_per_atom": 10.0, "centre_eV": -4.49, "lower_mark_eV": -5.9, "upper_mark_eV": -2.7}, "C 2p": {"electrons_per_atom": 2.5, "centre_eV": -5.34, "lower_mark_eV": -9.6, "upper_mark_eV": -1.3}, "O 2p": {"electrons_per_atom": 4.8, "centre_eV": -4.1, "lower_mark_eV": -8.2, "upper_mark_eV": -1.3}}, "shares_within_0.3_eV_of_the_valence_band_top_percent": {"C 2p": 51, "N 2p": 22, "O 2p": 16, "Zn 3d": 5, "H 1s": 2, "the rest": 4}, "shares_within_0.3_eV_of_the_conduction_band_bottom_percent": {"C 2p": 78, "O 2p": 17, "H 1s": 1, "the rest": 4}, "shares_of_the_highest_filled_state_percent": {"C 2p": 54, "N 2p": 21, "O 2p": 16, "Zn 3d": 5, "H 1s": 1, "the rest": 3}, "shares_of_the_lowest_empty_state_percent": {"C 2p": 79, "O 2p": 16, "H 1s": 1, "the rest": 4}}, "ground_state": {"method": "r²SCAN+rVV10", "program": "our DFT code", "energy_above_hull_meV_per_atom": 133, "magnetic_order": "none"}, "run_times": {"this_property": ["Our DFT code, r²SCAN+rVV10 single point with density of states (62 atoms, 45 k-points, 360-point k-mesh for the density of states): 3.4 min on 16 vCPUs (AMD EPYC)."]}}